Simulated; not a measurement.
{"formula": "Mn4GeS8", "space_group": "R-3m", "property": "Bader charges", "method": {"name": "r²SCAN, with Bader's analysis of the density", "program": "our DFT code", "known_error": "In our tests on over 100 crystals, our DFT code's and VASP's mean charges of an element differed by 0.01 e in the median, and by about 0.3 e at most, in perchlorates, where our DFT code's match a calculation with all the electrons."}, "notes": ["Sites are numbered by element in the order of the structure's list, and are given only where an element's atoms differ by 0.05 e or more.", "A Bader charge is not an oxidation state: in a salt it's usually smaller, and in an alloy it also counts how the atoms share the space.", "Our own script averages the atoms' charges, and gives any maximum of the density on a bond between two like atoms of a non-metal or metalloid to those atoms.", "Electrons between the atoms, as in an electride, count as an atom's unless the density has a maximum there.", "The remaining notes are on the crystal's structure and ground state.", "Without a U, r²SCAN can turn an insulating sulfide or selenide with moments into a metal, as r²SCAN did GaV₄S₈ in our tests, though most such metals had no gap in HSE06 either.", "r²SCAN can give a metal moments that are too large, or that the real one lacks, and can choose the wrong order."], "caution": "The crystal's structure or ground state is in some doubt; see the notes after the results.", "values": {"mean_charges_e": {"Mn": 1.33, "Ge": 1.12, "S": -0.81}, "charges_of_unlike_sites_e": {"Mn1": 1.29, "Mn2": 1.35, "S1": -0.73, "S2": -0.83}, "mean_basin_volumes_Å3": {"Mn": 9.6, "Ge": 13.6, "S": 24.5}}, "structure": {"cell": {"a": 6.942, "c": 17.855}, "sites": [["Mn", "3a", 0, 0, 0], ["Mn", "9e", 0.5, 0, 0], ["Ge", "3b", 0, 0, 0.5], ["S", "6c", 0, 0, 0.2615], ["S", "18h", 0.1615, 0.8385, 0.5908]], "relaxed_in": "r²SCAN", "starting_structure": "a calculated one from the Alexandria database"}, "ground_state": {"method": "r²SCAN", "program": "our DFT code", "energy_above_hull_meV_per_atom": 79, "magnetic_order": "ferromagnetic"}, "notes_on_the_results": {"notes": ["The remaining notes are on the crystal's structure and ground state.", "Another structure of this formula, one built by analogy in space group F222, lies 10 meV per atom below the crystal.", "The Mn ions lie on a symmetry axis and, by a rough count from the net moment, may have their d level partly filled, and no run started from a Jahn–Teller distortion that alternates from ion to ion. So r²SCAN could have missed a gap that needs such a distortion, or an order of the orbitals or charges."]}, "run_times": {"this_property": ["Our DFT code, r²SCAN single point with Bader charges (13 atoms, 7×7×7 k-mesh, spin-polarised): 29 s on 16 vCPUs (AMD EPYC)."]}}